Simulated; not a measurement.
{"formula": "Ba3Dy2P4S16", "space_group": "Pbcn", "property": "relaxed structure and ground state", "method": {"name": "PBE+D3", "program": "our DFT code", "in_general": "The crystal is relaxed with density functional theory in our DFT code, a plane-wave PAW code, using PBE+D3, with spin. That is PBE, a GGA functional, with the D3(BJ) correction for dispersion forces. DFT starts from a learned potential's guess (PET-MAD or PET-OMat) where that lies near the starting structure, and from the starting structure too where the guess goes far. A few collinear magnetic orders are tried wherever a moment survives, and the relaxation keeps the starting symmetry unless such an order lowers it. All this is at 0 K, for perfectly ordered crystals, without zero-point energy, spin–orbit coupling or a Hubbard U.", "caveats": ["Holding 4f in the core can leave false steps in formation energy against La and Lu, which keep it in the valence. We haven't measured them in PBE+D3. A frozen 4f shell overstates the lanthanides' contraction. In our r²SCAN tests against measured cells, insulators' volumes were typically 2% too large with Pr or Nd and 1 to 2% too small with Dy to Tm, against 0.5% too large with Y, La or Lu.", "Our PAW files hold the 4f electrons of Dy in the core, as those of a trivalent ion, so its 4f moments and levels are left out unless a method treats that shell by name."]}, "notes": ["Dy is calculated as trivalent, with its 4f electrons held in the core, so their moment and levels are left out. Its PAW file is pslibrary's, regenerated by Quantum ESPRESSO 7.5's atomic code with an added f projector that was set by agreement with VASP.", "Holding 4f in the core can leave false steps in formation energy against La and Lu, which keep it in the valence. We haven't measured them in PBE+D3. A frozen 4f shell overstates the lanthanides' contraction. In our r²SCAN tests against measured cells, insulators' volumes were typically 2% too large with Pr or Nd and 1 to 2% too small with Dy to Tm, against 0.5% too large with Y, La or Lu."], "values": {"volume_Å3_per_atom": 24.19, "density_g_per_cm3": 3.77, "formation_energy_eV_per_atom": -1.251, "band_gap_eV": 2.29, "least_direct_gap_eV": 2.29, "magnetic_order_without_4f_moments": "none"}, "structure": {"cell": {"a": 18.951, "b": 10.191, "c": 12.525}, "sites": [["Ba", "4c", 0, 0.1186, 0.25], ["Ba", "8d", 0.2278, 0.2135, 0.6133], ["Dy", "8d", 0.0739, 0.3713, 0.8878], ["P", "8d", 0.1031, 0.4949, 0.14], ["P", "8d", 0.1309, 0.0587, 0.953], ["S", "8d", 0.0149, 0.3863, 0.0994], ["S", "8d", 0.0302, 0.1179, 0.9155], ["S", "8d", 0.0689, 0.3167, 0.6691], ["S", "8d", 0.1467, 0.0669, 0.1169], ["S", "8d", 0.15, 0.123, 0.3951], ["S", "8d", 0.1532, 0.4324, 0.2721], ["S", "8d", 0.1701, 0.495, 0.5133], ["S", "8d", 0.1935, 0.2063, 0.8872]], "relaxed_in": "PBE+D3", "starting_structure": "a measured one from the Crystallography Open Database", "before_relaxation": {"space_group": "Pbcn", "cell": {"a": 19.112, "b": 10.265, "c": 12.602}, "sites": [["Ba", "4c", 0, 0.1194, 0.25], ["Ba", "8d", 0.2277, 0.2107, 0.6114], ["Dy", "8d", 0.0734, 0.3718, 0.887], ["P", "8d", 0.1025, 0.495, 0.1398], ["P", "8d", 0.1312, 0.0615, 0.9513], ["S", "8d", 0.0157, 0.3867, 0.0996], ["S", "8d", 0.0315, 0.1185, 0.9146], ["S", "8d", 0.0692, 0.3189, 0.6683], ["S", "8d", 0.1469, 0.0691, 0.1131], ["S", "8d", 0.1502, 0.1175, 0.3944], ["S", "8d", 0.1525, 0.433, 0.2695], ["S", "8d", 0.1681, 0.4938, 0.514], ["S", "8d", 0.1925, 0.207, 0.8854]]}}, "measured": ["The calculation began from the structure of COD 4000670 (Klawitter et al., Chemistry of Materials, 2005, doi:10.1021/cm051860n)."], "notes_on_the_results": {"notes": ["Relaxed Ba₃Dy₂P₄S₁₆: space group Pbcn, 100 atoms in the primitive cell, 24.19 Å³ per atom, 3.77 g/cm³", "Neighbours: Ba1 has 8 S at 3.23 to 3.37 Å [distorted BaS₈ cube]. Ba2 has 9 S at 3.21 to 3.49 Å. Dy has 8 S at 2.73 to 2.99 Å. P1 and P2 have 4 S at 2.01 to 2.09 Å. S1 and S3 have 1 P at 2.06 to 2.07 Å, 2 Dy at 2.80 to 2.99 Å and 1 Ba at 3.26 to 3.33 Å. S2 and S6 have 1 P at 2.01 to 2.06 Å, 1 Dy at 2.73 to 2.89 Å and 1 Ba at 3.23 to 3.36 Å. S4 has 1 P at 2.08 Å and 3 Ba (1 at 3.24, 1 at 3.27 and 1 at 3.28 Å). S5 has 1 P at 2.02 Å and 2 Ba at 3.24 and 3.37 Å. S7 and S8 have 1 P at 2.04 to 2.09 Å, 1 Dy at 2.77 to 2.82 Å and 2 Ba at 3.21 to 3.49 Å. The shortest Ba–P distance is 3.81 Å.", "Formation energy: −1.251 eV per atom, from bcc Ba (space group Im-3m), hcp Dy (space group P6_3/mmc), black P (space group Cmce; measured enthalpies usually start from red P or else from white P, which lies higher) and orthorhombic S₈ (space group Fddd).", "Magnetism: no moments survive from a start with parallel spins. Dy's 4f moment is left out, since its 4f electrons are held in the core.", "Band gap (PBE+D3): 2.29 eV, direct, at a point near k = (0, 0, 0.17). The conduction bands are as low at a point near k = (0.08, 0.17, 0.19), to within 0.01 eV. Here k is in the reciprocal axes of the conventional cell."]}, "run_times": {"this_calculation": ["The learned potential PET-OMat, first guess at the structure, which DFT may not use (100 atoms): 16 s on 4 vCPUs (AMD EPYC).", "Our DFT code, PBE+D3 single point, 2 runs (100 atoms): 55 s (16 k-points) and 1.7 min (4 k-points, spin-polarised) on 16 vCPUs.", "Our DFT code, PBE+D3 relaxation (100 atoms, 4 k-points, 10 steps): 4.4 min on 16 vCPUs (AMD EPYC).", "Our DFT code, PBE+D3 single point with band energies, 2 runs (100 atoms, 4 k-points): 2.4 min (bands at 20 k-points) and 14 min (bands at 37 k-points) on 16 vCPUs (AMD EPYC).", "s-dftd3, D3 dispersion energies at several volumes (100 atoms): 1 s on 4 vCPUs (AMD EPYC).", "Together these used 6.3 vCPU-hours."]}}